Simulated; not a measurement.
{"formula": "YAg3Ga3", "space_group": "P2_1/m", "property": "plasma frequency and Fermi velocity", "method": {"name": "r²SCAN", "program": "The DFT code and BoltzTraP2 26.3.1", "known_error": "In our tests on 28 metals, its plasma frequencies missed the measured ones by 13% in the median and were mostly too high, most of all in the magnets Fe and FeSn, at 1.7 and 2.6 times the measured."}, "notes": ["BoltzTraP2 interpolated the bands from 1586 irreducible k-points. The sums over the Fermi surface are at 300 K, without spin–orbit coupling. The plasma frequency is Drude's, unscreened. All electrons are taken to have one mean free path λ, which isn't calculated. Correlations that make electrons heavier are left out."], "structure": {"cell": {"a": 6.847, "b": 4.328, "c": 9.351, "beta": 110.66}, "sites": [["Y", "2e", 0.2335, 0.25, 0.1197], ["Ag", "2e", 0.0007, 0.25, 0.7495], ["Ag", "2e", 0.1191, 0.25, 0.4576], ["Ag", "2e", 0.6733, 0.25, 0.3575], ["Ga", "2e", 0.433, 0.25, 0.8421], ["Ga", "2e", 0.5836, 0.25, 0.6082], ["Ga", "2e", 0.7743, 0.25, 0.1076]], "relaxed_in": "r²SCAN", "starting_structure": "a calculated one from the Alexandria database"}, "values": {"plasma_frequency_eV": 3.72, "rms_fermi_velocity_1e5_m_per_s": 5.49, "resistivity_times_mean_free_path_1e-16_ohm_m2": 21.0, "lowest_plasma_frequency_eV": 2.87, "highest_plasma_frequency_eV": 4.23, "resistivity_times_mean_free_path_along_best_axis_1e-16_ohm_m2": 16.8, "resistivity_times_mean_free_path_along_worst_axis_1e-16_ohm_m2": 31.8}, "ground_state": {"method": "r²SCAN", "program": "dft", "energy_above_hull_meV_per_atom": 89, "magnetic_order": "none"}, "notes_on_the_results": {"notes": ["The plasma frequency is 4.23 eV along b, 3.94 at 13° from the normal to the ab plane and 2.87 at 13° from a, with a root mean square of 3.72. On their own k-mesh, these sums have 0.33 states per eV and atom at the Fermi level.", "The resistivity times λ is 16.8 × 10⁻¹⁶ Ω m² along b, 19.2 at 14° from the normal to the ab plane and 31.8 at 14° from a, with a harmonic mean of 21.0."]}, "run_times": {"this_property": ["r²SCAN single point with band energies, 8 runs (14 atoms, 180 k-points): from 18 s (bands at 88 k-points) to 74 s (bands at 320 k-points) on 16 vCPUs (Intel Xeon), summing to 7.4 min.", "BoltzTraP2, band interpolation and Boltzmann transport, 4 runs (14 atoms): from 6 s (6 bands, 88 irreducible k-points) to 24 s (7 bands, 1,586 irreducible k-points) on 4 vCPUs (AMD EPYC), summing to 42 s.", "Together these used 2.0 vCPU-hours."]}}